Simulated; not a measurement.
{"formula": "Li3AlN2", "space_group": "Ia-3", "property": "point defect", "of": {"defect": "C on N's site", "site": ["N", "24d", 0.217, 0, 0.25]}, "method": {"name": "HSE06 supercell at one k-point, with the atoms held where r²SCAN left them after a search in PBEsol, and corrected for its size", "program": "VASP 6.6.1, with our DFT code for the band gap and the permittivities, and pydefect 0.10.1 for the correction"}, "notes": ["Each charge's spin was chosen at a k-point that splits degenerate levels, and in PBEsol unless another came close there, so a higher one may be the true one. Only the nearest neighbours are listed, so longer bonds may be left out.", "The remaining notes are on the crystal's structure and ground state.", "The gap in r²SCAN is typically 20 to 30% too narrow, by our tests."], "caution": "Some of these results are doubtful; see the notes after them.", "values": {"host_band_gap_eV": 4.15, "stable_charges": null, "transition_levels": [{"charges": "+1/0", "above_valence_band_eV": null, "below_conduction_band_eV": null}, {"charges": "0/-1", "above_valence_band_eV": 1.92, "below_conduction_band_eV": 2.23}]}, "structure": {"cell": {"a": 9.425}, "sites": [["Li", "48e", 0.1112, 0.1515, 0.3757], ["Al", "16c", 0.1154, 0.1154, 0.1154], ["N", "8a", 0, 0, 0], ["N", "24d", 0.217, 0, 0.25]], "relaxed_in": "r²SCAN", "starting_structure": "a measured one from the Crystallography Open Database"}, "ground_state": {"method": "r²SCAN", "program": "our DFT code", "energy_above_hull_meV_per_atom": 0, "magnetic_order": "none"}, "notes_on_the_results": {"notes": ["Charges from +3 to −1 were calculated, in a supercell of 96 atoms whose images lie 9.4 Å apart. There, at one mean-value k-point, away from Γ, VASP relaxed 20 defect structures with PBEsol, and then, with r²SCAN, the best at each charge that the defect held. A relaxation stops, often at its first step in the second functional, once it is predicted to gain under 4 meV more in the first or 8 meV in the second, and that gain is counted. One that runs out of steps may have up to 50 meV left. The size correction (after Kumagai and Oba) uses a static permittivity of 9.0. Of two sites it is on the one that is lowest at a charge of −1, by 0.04 eV in PBEsol. Its other charges were started only there, and on another site its levels may differ.", "VASP then ran HSE06 on five of the defect's structures and on the perfect cell, with the atoms held. Those are the states that were stable in r²SCAN or might become so, and the hybrid hasn't tested any other charge. The valence-band top is the perfect cell's highest level, moved by r²SCAN's step from its k-point to the true top, and the gap of 4.1 eV is HSE06's by our DFT code.", "The level (0/−1) lies 1.92 eV above the valence-band top and 2.23 eV below the conduction-band bottom.", "At a charge of −1, it has 2 Al at 1.95 Å and 6 Li at 2.04 to 2.12 Å, where N had 2 Al at 1.93 Å and 6 Li at 2.05 to 2.15 Å. At a charge of 0, with one unpaired electron and 58% of the atoms' spin on one C, it has 2 Al at 1.99 Å and 6 Li at 2.09 to 2.20 Å, where N had 2 Al at 1.93 Å and 6 Li at 2.05 to 2.15 Å. At a charge of +1, with two unpaired electrons and 60% of the atoms' spin on one C, it has 2 Al at 2.06 Å and 6 Li at 2.16 to 2.27 Å, where N had 2 Al at 1.93 Å and 6 Li at 2.05 to 2.15 Å.", "Where this defect's charge is +3, an atom has left its site, or a carrier lies some way off, so the defect has no clear centre. The size correction's point charge is then put at whichever of several places, among the defect's parts, makes the correction largest. One point charge describes so extended a defect only roughly, so that energy and its levels are less sure.", "HSE06 often makes so wide a gap too narrow, by a few tenths of an eV or, in the widest, by over 2 eV, so levels may lie further from one edge or both than is given, and one just inside the true gap may be missed.", "With two or more holes, this defect may have a lower structure than the search found, since the atoms around it can then bond or move in more ways than were tried. So the values that this is likeliest to change aren't given, and the others are for the structures that were found."], "on_the_method": {"known_error": "Only two deep acceptors' levels were checked, which were 0.06 and 0.13 eV deeper than measured."}}, "run_times": {"this_property": ["Our DFT code, r²SCAN single point (48 atoms, 3×3×3 k-mesh): 11 s on 4 vCPUs (Intel Xeon Platinum 8488C).", "Our DFT code, HSE06 single point with band energies (48 atoms, 3×3×3 k-mesh, bands at 2 k-points): 88 s on 16 vCPUs (Intel Xeon).", "Our DFT code, r²SCAN single point with band energies (48 atoms, 4×4×4 k-mesh, bands at 4 k-points): 7 s on 16 vCPUs (Intel Xeon).", "Our DFT code, r²SCAN DFPT Γ-point phonons, permittivity and Born charges with their ground state (48 atoms, 3×3×3 k-mesh, further k-points of its own for the field's response): 2.5 min on 4 vCPUs (Intel Xeon 6975P-C).", "pydefect, finite-size charge corrections, 26 runs: 1 to 3 s each on 4 vCPUs, summing to 52 s.", "Its runs, timed or not, include those on the perfect crystal, and the semilocal search for the defect's structures."]}}